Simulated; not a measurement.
{"formula": "Y2Pd3AuSn4", "space_group": "P-4m2", "property": "optical response and colour of a metal", "method": {"name": "r²SCAN", "program": "dft", "known_error": "In our tests on 21 metals, its reflectance near 633 nm missed the measured one by 4 percentage points in the median, but by 19 to 28 in copper, TiN and AuAl₂, and in an earlier test by 38 in VN."}, "notes": ["The spectrum is that of independent particles, without local fields or spin–orbit coupling. The free electrons' damping isn't calculated, but taken as 0.1 eV. The transitions between bands are smeared by 0.1 eV, and their lifetimes, which would smooth peaks and dips, are left out.", "A reflectance is a flat surface's at normal incidence, and the colour is that of its mirror reflection in daylight. They and ε are means over polarisations. The film is free-standing and has that mean ε, and the sunlight is AM1.5G. The sphere is far smaller than the wavelength, and a value for a range is a mean over photon energy.", "The lowest plasmon is taken as the first energy at which ε₁ rises through zero with an ε₂ under 2, or under 5 if that zero is sharp. The strongest peak of energy loss can lie far higher. Over 8 eV ε₁ often grazes zero, so the plasmon can be many eV wide, and another zero could have counted. Its energy hasn't been tested against measurement."], "values": {"unscreened_plasma_energy_of_free_electrons_eV": 5.13, "least_unscreened_plasma_energy_over_polarisations_eV": 4.9, "polarisation_of_plasmon_and_onset": "none, as they are those of the mean ε", "lowest_plasmon_eV": 13.03, "interband_onset_eV": null, "reflectance_percent": {"450 nm": 45, "550 nm": 49, "633 nm": 54, "650 nm": 56}, "permittivity_at_633_nm": {"ε1": -4.3, "ε2": 13}, "interband_ε2": {"0.5 eV": 30, "0.75 eV": 31, "1 eV": 25, "1.25 eV": 19, "1.5 eV": 17, "2 eV": 12, "3 eV": 11, "5 eV": 7.1}, "plasmonic_quality_−ε1/ε2_at_633_nm": 0.33, "colour_CIELAB": {"L*": 75, "a*": 1, "b*": 4, "C*": 4}, "sunlight_absorbed_by_an_opaque_piece_percent": 41, "daylight_through_a_10_nm_film_percent": 33, "width_of_hyperbolic_range_eV": 0.0, "absorption_of_a_small_sphere_in_water_um2_per_um3": {"400 to 700 nm": 21, "700 to 1350 nm": 6.6}, "mean_interband_ε2_from_800_to_2500_nm": 24}, "structure": {"cell": {"a": 4.441, "c": 11.116}, "sites": [["Y", "2g", 0, 0.5, 0.239], ["Pd", "1a", 0, 0, 0], ["Pd", "2g", 0, 0.5, 0.6333], ["Au", "1b", 0.5, 0.5, 0], ["Sn", "1c", 0.5, 0.5, 0.5], ["Sn", "1d", 0, 0, 0.5], ["Sn", "2g", 0, 0.5, 0.863]], "relaxed_in": "r²SCAN", "starting_structure": "a guess, made by putting other elements into a known structure and scaling its cell"}, "ground_state": {"method": "r²SCAN", "program": "dft", "energy_above_hull_meV_per_atom": 103, "magnetic_order": "none"}, "notes_on_the_results": {"notes": ["The free electrons' plasma energy is 5.13 eV (5.2 across c and 4.9 along c). The mean ε₁ first rises through zero at 3.05 eV, but with an ε₂ of 11 that is too damped to count as a plasmon. The lowest zero that is sharp, or has little loss, is the plasmon at 13.03 eV.", "The mean ε₂ of the transitions between bands is already over 1 at 0.3 eV, the lowest energy that is looked at, so no onset is given. A clear window, in which it stays under 1 just above the plasmon, is looked for only where the plasmon lies under 5 eV.", "At 633 nm, by axis, ε is −5.7 + 15i across c and −1.6 + 9.4i along c. Depending on the polarisation, it reflects 58% across c and 45% along c, a contrast of 13 points.", "The absorption of a small sphere of it in water has no strong, clear peak between 0.5 and 5 eV, but rises to 66 μm² per μm³ by 5 eV. The sphere's plasmon needs ε₁ near −3.5 and a small ε₂.", "From 2.08 eV to 3.31 eV, ε₁ is negative for one polarisation and positive for another, and that is the widest of several such stretches. But to count as hyperbolic it has to be larger in size than ε₂ in both, and no such range is 0.05 eV wide. Within that stretch it comes nearest at 2.44 eV, where ε is −2.3 + 12i across c and 1.5 + 12i along c."]}, "run_times": {"this_property": ["r²SCAN single point with independent-particle optics (10 atoms, 294 k-points, 147-point k-mesh for the optics, 166 bands, k·p interpolation between the k-points): 67 s on 4 vCPUs (AMD EPYC)."]}}